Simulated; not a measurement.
{"formula": "Ge4Te3Se", "space_group": "R3m", "property": "spin–orbit splittings at the band edges", "method": {"name": "r²SCAN with spin–orbit coupling", "program": "dft", "known_error": "In our tests on 11 semiconductors with no atom heavier than tellurium, r²SCAN's split-off energies were typically 5% under the measured ones (in Carrier and Wei, arXiv:cond-mat/0403409), while its gaps are usually too narrow, and its spin splittings have had only one test against measurement (Sakano et al., arXiv:1205.3005)."}, "notes": ["The bands, and so the gap, were made self-consistent with spin–orbit coupling, with no atom moved.", "Coordinates of k are in the reciprocal axes of the conventional cell.", "The remaining notes are on the crystal's structure and ground state.", "The ground state's two gaps alone don't show whether spin–orbit coupling has inverted the bands."], "caution": "Some of these results are doubtful; see the notes after them.", "values": {"r²SCAN_gap_without_the_coupling_eV": 0.35, "r²SCAN_gap_with_the_coupling_eV": 0.28, "valence_top_at": "near k = (0.03, 0.29, 0.81)", "conduction_bottom_at": "near k = (0.03, 0.03, 1.5)", "valence_spin_splitting_meV": 150, "conduction_spin_splitting_meV": 44, "conduction_spin_splitting_coefficient_α_eV_Å": 0.61}, "structure": {"cell": {"a": 8.236, "c": 10.785}, "sites": [["Ge", "3a", 0, 0, 0], ["Ge", "9b", 0.1575, 0.8425, 0.3335], ["Te", "9b", 0.1664, 0.8336, 0.802], ["Se", "3a", 0, 0, 0.4559]], "relaxed_in": "r²SCAN+rVV10", "starting_structure": "an ordered model of a disordered alloy, made by putting other elements into a structure from the Materials Project or the Crystallography Open Database and relaxing it with the learned potential PET-OMat"}, "ground_state": {"method": "r²SCAN+rVV10", "program": "dft", "energy_above_hull_meV_per_atom": 47, "magnetic_order": "none"}, "notes_on_the_results": {"notes": ["In so narrow a gap the coupling may have inverted the bands, which this calculation doesn't check.", "Without the coupling, neither edge is a threefold level that lies clear of the other bands, so no split-off energy is given.", "Spins at the valence edge: the band's two branches lie 149 meV apart. The edge is a valley away from the k-points at which time reversal makes them meet, so it has no linear coefficient. Of such points the band comes nearest to the edge at the zone-boundary point k = (0, 0, 1.5), 24 meV lower, near which its branches part by 2αk, with α of 0.38 eV Å across [0 0 1] and next to nothing along it.", "Spins at the conduction edge: the band's two branches lie 44 meV apart. The edge lies 0.048 Å⁻¹ from the zone-boundary point k = (0, 0, 1.5), where time reversal makes them meet, and 12 meV lower than the band there. Near that point they part by 2αk, with a linear coefficient α of 0.61 eV Å across [0 0 1] and next to nothing along it. The spins circle round the point at right angles to k, in Rashba's pattern. Their component along any one axis makes up at most 50% of their squared length, with each direction of k weighted by its splitting squared. By the same measure, Rashba's pattern makes up 100%.", "The remaining notes are on the crystal's structure and ground state.", "In r²SCAN+rVV10, a gap as narrow as this crystal's is often half the real one, or less."]}, "run_times": {"this_property": ["r²SCAN single point, 2 runs (8 atoms): 6 s (54 k-points) and 7 s (196 k-points) on 4 vCPUs (AMD EPYC).", "r²SCAN single point with band energies, 3 runs (8 atoms, 108 k-points): from 9 s (bands at 28 k-points) to 20 s (bands at 101 k-points) on 4 vCPUs (AMD EPYC), summing to 40 s.", "r²SCAN+SOC single point with band energies (8 atoms, 80 k-points, with a search for the band edges over many further k-points): 19 s on 16 vCPUs (AMD EPYC).", "Together these used 8.6 vCPU-minutes."]}}